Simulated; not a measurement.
{"formula": "ZrTiC", "space_group": "Pmmn", "property": "plasma frequency and Fermi velocity", "method": {"name": "r²SCAN", "program": "The DFT code and BoltzTraP2 26.3.1", "known_error": "In our tests on 28 metals, its plasma frequencies missed the measured ones by 13% in the median and were mostly too high, most of all in the magnets Fe and FeSn, at 1.7 and 2.6 times the measured."}, "notes": ["BoltzTraP2 interpolated the bands from 210 irreducible k-points. The sums over the Fermi surface are at 300 K, without spin–orbit coupling. The plasma frequency is Drude's, unscreened. All electrons are taken to have one mean free path λ, which isn't calculated. Correlations that make electrons heavier are left out.", "These are the figures of the magnetic order that is given, and can change much with that order."], "values": {"plasma_frequency_eV": 2.94, "rms_fermi_velocity_1e5_m_per_s": 3.61, "resistivity_times_mean_free_path_1e-16_ohm_m2": 21.7, "lowest_plasma_frequency_eV": 1.78, "highest_plasma_frequency_eV": 3.65, "resistivity_times_mean_free_path_along_best_axis_1e-16_ohm_m2": 15.1, "resistivity_times_mean_free_path_along_worst_axis_1e-16_ohm_m2": 58.5}, "structure": {"origin_choice": 2, "cell": {"a": 3.227, "b": 4.257, "c": 6.69}, "sites": [["Zr", "2a", 0.25, 0.25, 0.145], ["Ti", "2a", 0.25, 0.25, 0.5936], ["C", "2b", 0.25, 0.75, 0.6199]], "relaxed_in": "r²SCAN", "starting_structure": "a calculated one from the Alexandria database"}, "ground_state": {"method": "r²SCAN", "program": "dft", "energy_above_hull_meV_per_atom": 56, "magnetic_order": "antiferromagnetic"}, "notes_on_the_results": {"notes": ["The plasma frequency is 3.65 eV along a, 3.07 along b and 1.78 along c, with a root mean square of 2.94. On their own k-mesh, these sums have 0.39 states per eV and atom at the Fermi level.", "The resistivity times λ is 15.1 × 10⁻¹⁶ Ω m² along a, 18.2 along b and 58.5 along c, with a harmonic mean of 21.7.", "The remaining notes are on the crystal's structure and ground state.", "Each spin is spread over several atoms or lies between them. The spin density's absolute value adds up to 0.44 μB per formula unit, and the moments within atomic spheres, without their signs, to 0.13. The state that counts as parallel spins has a net moment of 0.20 μB per formula unit, though part of that state's own spin density is opposed, so that its absolute value adds up to 0.42. DFT often gives a metal weak moments that the real one lacks, so this one's may not be real."]}, "run_times": {"this_property": ["r²SCAN single point with band energies, 3 runs (12 atoms, 486 k-points, spin-polarised): from 1.7 min (bands at 320 k-points) to 3.5 min (bands at 90 k-points) on 4 vCPUs (Intel Xeon), summing to 8.0 min.", "BoltzTraP2, band interpolation and Boltzmann transport, 2 runs (12 atoms, 16 bands): 6 s (90 irreducible k-points) and 7 s (210 irreducible k-points) on 4 vCPUs (AMD EPYC).", "Together these used 33 vCPU-minutes."]}}